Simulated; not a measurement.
{"formula": "TbMnGe", "space_group": "Pnma", "property": "magnetic ground state among collinear orders", "method": {"name": "r²SCAN", "program": "our DFT code", "known_error": "On metals of V to Ni other than oxides and halides in our tests, it told rightly whether a magnet has a net moment or is an antiferromagnet in 82 of 96, made strong magnets' net moments 14% too large on average, and gave moments to 13 of 22 that have no magnetic order. Its competing phases and elements may have used one too. Put on one zero, their energies agreed within 0.13 meV per atom in nine of ten, but about one magnetic run in fifty ended in another state."}, "notes": ["The moments are spins alone, and a site's is that within a sphere whose radius is about 0.4 of its atom's shortest bond.", "Tb is calculated as trivalent, with its 4f electrons held in the core, so their moment and levels are left out. Its PAW file is pslibrary's, regenerated with an added f projector that was set by agreement with VASP.", "r²SCAN can give a metal moments that are too large, or that the real one lacks, and can choose the wrong order.", "r²SCAN's large moments on Mn made several metals' volumes over 5% too large in our tests."], "caution": "Some of these results are doubtful; see the notes after them.", "structure": {"cell": {"a": 7.116, "b": 4.149, "c": 8.156}, "sites": [["Tb", "4c", 0.0221, 0.25, 0.1757], ["Mn", "4c", 0.1398, 0.25, 0.5584], ["Ge", "4c", 0.2754, 0.25, 0.8807]], "relaxed_in": "r²SCAN", "starting_structure": "a calculated one from the Materials Project"}, "values": {"magnetic_order_without_4f_moments": "antiferromagnetic", "kind_of_order_is_decided_in_this_method": true, "net_moment_without_4f_moments_μB_per_formula_unit": 0.0, "site_moments_without_4f_moments_μB": {"Tb": [0.15, -0.15], "Mn": [3.85, -3.85, 3.82, -3.82]}, "list_of_orders": [{"order": "the ground state's order (spins opposed in all of the Mn–Mn pairs at 2.97 Å and half at 4.82 Å)", "energy_meV_per_magnetic_atom": -62}, {"order": "spins opposed in all of the Mn–Mn pairs at 2.97 Å and none at 4.82 Å", "energy_meV_per_magnetic_atom": -53}, {"order": "spins opposed in all of the Mn–Mn pairs at 2.97 Å and all at 4.82 Å", "energy_meV_per_magnetic_atom": -39}, {"order": "spins opposed in half of the Mn–Mn pairs at 2.97 Å and half at 4.82 Å", "energy_meV_per_magnetic_atom": -37}, {"order": "parallel spins", "energy_meV_per_magnetic_atom": 0}]}, "ground_state": {"method": "r²SCAN", "program": "our DFT code", "energy_above_hull_meV_per_atom": 0}, "notes_on_the_results": {"notes": ["By their coarse meshes of k-points, the list's energies can be several meV off.", "Learned potentials relaxed some other structures of this formula and put them higher, and DFT didn't calculate them, so one may still be lower.", "Spins are opposed in all of the Mn–Mn pairs at 3.03 Å and in none at 4.15 Å.", "This is the lowest state found from 12 collinear starts. The list's distances and energies, per Mn, are from rougher runs with fewer k-points, on the structure relaxed from parallel spins. With the two compared states relaxed and with the full k-points, this state lies 83 meV per Mn below parallel spins. The list leaves out further states, from −29 up.", "By our own fit to the orders' energies, the couplings compete. So a non-collinear order, which this search leaves out, may be lower.", "In its magnetic order, a distortion strains the crystal by up to 0.4% and shifts atoms by up to 0.01 Å, which is averaged out in the structure that is given."]}}